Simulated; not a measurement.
{"material": "amorphous SiO₂/largely crystalline HfO₂ with an oxide layer of 50% Be and 50% Sn", "family": "dipole layers between amorphous silica and largely crystalline hafnia", "design": {"dopant": "Sn", "codopant": "Be", "share": 50}, "added_cations_1e14_per_cm2": {"Be": 3.63, "Sn": 3.63}, "method": "Learned potentials made this structure. NEP89 quenched the two films, and PET-MAD relaxed them, and then, with every mass set to 25 u, melted the middle of the stack at 5000 K, held it at 3200 K for 4.5 ps, cooled it to 1400 K in 9 ps and then to 100 K, and relaxed it. r²SCAN at 500 eV (PAW, Γ point, dipole correction) then relaxed it for up to 12 steps, towards 0.12 eV/Å. Atoms tagged 0 stayed where the potentials put them, and those tagged 2 moved as one body. The undoped stacks' and crystalline oxides' values were calculated beforehand in the DFT code, with the same PAW files. A threshold shift is the vacuum step of a blank, which is the same stack with a layer of HfO₂, less this stack's.", "check_against_measurements": "This method missed its check: for six elements, differences between mean shifts were 0.32 V off, where 0.25 was allowed and predicting no change gives 0.44. That supports a large change's direction, and not its size. The other quantities are unchecked. No measured shift was compared for Be. No measured shift was compared for Sn.", "limits": "There is no silicon channel, gate metal or fixed charge, and the layer was put at the interface by hand. The potentials have no explicit long-range electrostatics. PET-MAD's energies favour large dipoles more than r²SCAN's do, so it probably exaggerates differences between layers. The slab's free faces can set its gap. The melt's height is fixed by an assumed volume for each oxide, which the added thickness mostly repeats.", "note": "This is one small glass. Its step scatters from glass to glass by 0.6 to 1.2 V, depending on the layer, so only the mean of many is a prediction. A state's shares are as the DFT code divides it among the atoms, and another division would give other shares.", "zero_of_the_shifts": "The blank only adds HfO₂ to HfO₂, which should shift nothing, yet its vacuum step lies 0.26 ± 0.05 V from that of the stack with no layer, for an unknown cause. So the zero of these shifts is unsure by about that much, and those from the blank were mostly more negative than the measured ones.", "threshold_shift_of_all_cells_V": {"mean": -0.002, "standard_error": 0.074, "cells": 120, "mean_from_the_stack_with_no_layer": 0.257}, "r2SCAN": {"vacuum_step_hafnia_less_silica_eV": -1.544, "slab_gap_eV": 2.78, "highest_filled_state_shares": {"O": 0.93, "Si": 0.0, "Hf": 0.05, "Be": 0.02, "Sn": 0.0}, "lowest_empty_state_shares": {"O": 0.58, "Si": 0.07, "Hf": 0.02, "Be": 0.01, "Sn": 0.32}, "threshold_shift_V": -0.4, "largest_force_left_eV_per_angstrom": 0.088, "dopants": {"Be": {"effective_coordination_number": 3.31, "oxygen_bond_angstrom": 1.607, "share_of_its_oxygens_on_Si": 0.5, "share_of_its_oxygens_on_Hf": 0.58}, "Sn": {"effective_coordination_number": 5.44, "oxygen_bond_angstrom": 2.036, "share_of_its_oxygens_on_Si": 0.57, "share_of_its_oxygens_on_Hf": 0.57}}, "Si_O_Si_bridges": 36, "oxygens_on_one_Si": 24, "O_O_bonds": 0}, "structure_from_the_learned_potentials": {"cell_angstrom": [10.5, 10.5, 29.0], "elements": "O O O O O Si Si O Si Si Si Si O O O O O O Si O O O Si O Si Si O Si Si O O O O O O Si O O O O Si O O O O Si Si Si O O O Si Si Si O O O O O O O Si O O O Si O O Si Si O O Hf Hf O Hf Hf O Hf O O O O O Hf O O O O Hf O O Hf Hf Hf Hf Hf O Hf O O Hf Hf O O O O O O O O Hf O O Hf O Hf O O O O O Hf O O Hf O O O O O Hf O O O O Hf O Hf O O O Hf O Be Sn O O O Be O O O O O O Sn O Sn O O Sn Be Be", "tags": "11100010101011010011110001001100010111001110101101010011110111000111000021212112221112111112212111112221211122222222222121111112212221112112122211111111111111111111", "positions_angstrom": [[0.683, 9.062, 15.907], [9.605, 9.556, 10.66], [3.17, 2.794, 14.334], [3.056, 2.138, 5.516], [9.836, 2.84, 7.809], [6.588, 8.017, 8.766], [7.862, 6.367, 10.791], [6.633, 6.939, 7.562], [2.688, 8.23, 9.49], [5.746, 5.693, 7.074], [2.373, 0.149, 18.726], [9.728, 3.36, 6.255], [7.597, 0.55, 10.329], [5.558, 1.805, 19.534], [7.892, 8.933, 8.611], [0.083, 6.232, 13.92], [4.562, 0.267, 6.684], [6.863, 2.815, 7.749], [3.518, 4.177, 13.546], [0.744, 5.989, 11.364], [7.661, 6.902, 14.694], [6.63, 7.314, 10.235], [1.737, 2.535, 6.35], [1.404, 1.349, 7.426], [3.181, 6.99, 6.929], [0.247, 6.626, 9.96], [0.522, 5.616, 8.758], [4.098, 9.515, 7.55], [7.512, 0.714, 11.93], [1.083, 0.244, 12.125], [2.936, 9.624, 8.702], [5.341, 8.984, 8.439], [10.031, 4.957, 6.38], [0.234, 2.725, 12.273], [1.696, 6.51, 6.528], [1.176, 1.764, 11.398], [3.522, 8.272, 10.872], [2.222, 5.027, 13.275], [3.284, 7.019, 8.564], [5.412, 4.876, 8.435], [0.71, 0.193, 16.055], [0.668, 1.711, 9.882], [4.809, 1.021, 14.177], [1.871, 3.975, 7.118], [8.838, 8.842, 16.777], [6.883, 3.196, 6.154], [10.349, 8.167, 17.009], [1.267, 6.244, 12.864], [3.531, 8.483, 6.427], [10.347, 6.591, 16.998], [0.426, 2.668, 5.394], [3.55, 8.093, 12.45], [5.512, 3.273, 8.549], [0.095, 1.511, 8.382], [6.496, 10.139, 12.593], [7.469, 4.809, 10.481], [1.118, 7.977, 9.734], [9.16, 6.823, 9.948], [6.562, 4.777, 6.025], [6.003, 9.207, 15.024], [1.663, 0.776, 14.948], [8.661, 10.066, 9.469], [9.449, 0.382, 8.284], [4.343, 6.039, 6.349], [8.344, 2.953, 5.547], [5.447, 10.063, 13.827], [5.474, 2.728, 10.049], [4.754, 7.177, 12.958], [0.892, 5.282, 7.22], [4.426, 1.811, 6.307], [4.299, 2.592, 7.73], [5.72, 2.302, 5.459], [7.315, 1.834, 23.176], [9.29, 10.48, 18.354], [2.062, 0.69, 23.595], [4.779, 2.684, 15.819], [3.814, 1.841, 23.175], [4.46, 4.702, 14.796], [8.84, 5.409, 14.013], [2.059, 5.944, 23.603], [0.312, 3.094, 21.597], [9.062, 8.384, 23.545], [6.988, 2.192, 12.474], [8.924, 3.058, 14.147], [3.403, 7.897, 19.501], [5.567, 0.69, 23.599], [4.55, 1.18, 16.938], [10.272, 3.598, 17.637], [7.587, 3.746, 17.92], [8.668, 2.861, 16.349], [5.672, 9.583, 20.034], [0.309, 5.619, 21.788], [3.81, 7.094, 23.173], [9.097, 5.449, 18.122], [9.062, 9.752, 22.066], [5.556, 0.139, 18.324], [7.256, 7.955, 19.571], [5.556, 4.363, 19.867], [0.449, 3.093, 19.457], [6.759, 2.618, 15.401], [9.06, 5.942, 23.606], [0.311, 1.837, 23.176], [5.563, 9.755, 22.07], [4.45, 4.3, 12.244], [5.562, 5.946, 23.602], [2.04, 9.747, 20.001], [8.172, 6.444, 12.348], [2.513, 1.721, 19.179], [7.314, 0.369, 21.778], [5.561, 3.132, 23.55], [9.063, 3.129, 23.558], [2.061, 9.758, 22.067], [2.059, 8.385, 23.539], [0.311, 8.345, 21.586], [7.312, 7.091, 23.175], [0.311, 0.372, 21.78], [9.062, 4.501, 22.084], [7.321, 3.092, 21.597], [5.558, 8.386, 23.545], [7.518, 1.056, 17.987], [3.813, 8.346, 21.587], [8.592, 9.592, 19.902], [7.474, 2.604, 19.511], [2.149, 4.13, 19.885], [9.202, 6.934, 19.576], [5.782, 6.101, 14.207], [4.443, 3.812, 17.524], [7.317, 8.341, 21.589], [3.811, 5.618, 21.79], [1.693, 7.116, 19.796], [3.815, 0.372, 21.783], [5.562, 4.506, 22.08], [2.064, 3.132, 23.55], [0.125, 8.789, 18.487], [9.76, 0.976, 16.218], [5.544, 6.611, 16.109], [0.31, 7.093, 23.172], [9.492, 1.631, 19.484], [5.312, 5.71, 18.092], [9.061, 0.685, 23.596], [9.212, 4.209, 19.911], [7.314, 5.618, 21.789], [2.059, 4.505, 22.079], [3.814, 3.094, 21.593], [9.614, 2.163, 13.075], [2.852, 0.956, 13.42], [3.917, 9.561, 13.168], [6.881, 4.479, 13.465], [2.102, 7.638, 12.976], [7.306, 2.973, 13.94], [7.34, 6.508, 17.894], [1.154, 0.441, 17.639], [9.021, 0.698, 12.625], [3.65, 6.61, 18.006], [8.713, 4.818, 15.956], [3.605, 9.709, 18.196], [7.08, 7.972, 16.258], [6.532, 8.959, 17.847], [6.176, 3.79, 11.504], [2.759, 2.013, 11.73], [5.471, 6.998, 19.695], [3.953, 3.138, 19.473], [0.242, 7.692, 19.883], [10.114, 10.27, 11.86]]}, "structure_after_r2SCAN": {"cell_angstrom": [10.5, 10.5, 29.0], "elements": "O O O O O Si Si O Si Si Si Si O O O O O O Si O O O Si O Si Si O Si Si O O O O O O Si O O O O Si O O O O Si Si Si O O O Si Si Si O O O O O O O Si O O O Si O O Si Si O O Hf Hf O Hf Hf O Hf O O O O O Hf O O O O Hf O O Hf Hf Hf Hf Hf O Hf O O Hf Hf O O O O O O O O Hf O O Hf O Hf O O O O O Hf O O Hf O O O O O Hf O O O O Hf O Hf O O O Hf O Be Sn O O O Be O O O O O O Sn O Sn O O Sn Be Be", "tags": "11100010101011010011110001001100010111001110101101010011110111000111000021212112221112111112212111112221211122222222222121111112212221112112122211111111111111111111", "positions_angstrom": [[0.428, 9.077, 15.964], [9.559, 9.574, 10.681], [2.963, 2.802, 14.377], [3.056, 2.138, 5.516], [9.836, 2.84, 7.809], [6.588, 8.017, 8.766], [7.806, 6.373, 10.816], [6.633, 6.939, 7.562], [2.641, 8.227, 9.469], [5.746, 5.693, 7.074], [2.105, 0.201, 18.754], [9.728, 3.36, 6.255], [7.551, 0.563, 10.322], [5.288, 1.879, 19.534], [7.892, 8.933, 8.611], [-0.07, 6.281, 13.93], [4.562, 0.267, 6.684], [6.863, 2.815, 7.749], [3.352, 4.17, 13.572], [0.7, 6.029, 11.376], [7.458, 6.917, 14.746], [6.598, 7.33, 10.237], [1.737, 2.535, 6.35], [1.404, 1.349, 7.426], [3.181, 6.99, 6.929], [0.207, 6.625, 9.953], [0.522, 5.616, 8.758], [4.098, 9.515, 7.55], [7.412, 0.754, 11.92], [0.974, 0.265, 12.171], [2.936, 9.624, 8.702], [5.341, 8.984, 8.439], [10.031, 4.957, 6.38], [0.127, 2.74, 12.274], [1.696, 6.51, 6.528], [1.088, 1.779, 11.418], [3.412, 8.264, 10.883], [2.082, 5.068, 13.348], [3.284, 7.019, 8.564], [5.412, 4.876, 8.435], [0.472, 0.209, 16.078], [0.632, 1.715, 9.889], [4.66, 1.065, 14.157], [1.871, 3.975, 7.118], [8.578, 8.878, 16.802], [6.883, 3.196, 6.154], [10.08, 8.194, 17.06], [1.141, 6.283, 12.902], [3.531, 8.483, 6.427], [10.078, 6.618, 17.052], [0.426, 2.668, 5.394], [3.424, 8.112, 12.462], [5.512, 3.273, 8.549], [0.095, 1.511, 8.382], [6.377, 10.191, 12.578], [7.377, 4.821, 10.545], [1.063, 7.98, 9.677], [9.114, 6.777, 9.958], [6.562, 4.777, 6.025], [5.844, 9.252, 15.001], [1.49, 0.727, 14.989], [8.637, 10.082, 9.471], [9.449, 0.382, 8.284], [4.343, 6.039, 6.349], [8.344, 2.953, 5.547], [5.311, 10.116, 13.799], [5.437, 2.748, 10.054], [4.632, 7.184, 12.942], [0.892, 5.282, 7.22], [4.426, 1.811, 6.307], [4.299, 2.592, 7.73], [5.72, 2.302, 5.459], [6.992, 1.896, 23.207], [9.026, 10.514, 18.394], [1.739, 0.753, 23.627], [4.599, 2.708, 15.838], [3.491, 1.903, 23.207], [4.325, 4.687, 14.8], [8.685, 5.457, 14.051], [1.736, 6.006, 23.635], [-0.011, 3.156, 21.628], [8.739, 8.446, 23.576], [6.884, 2.232, 12.467], [8.782, 3.11, 14.145], [3.1, 7.951, 19.538], [5.244, 0.752, 23.63], [4.336, 1.186, 16.91], [9.994, 3.632, 17.685], [7.321, 3.766, 17.932], [8.454, 2.9, 16.364], [5.361, 9.632, 20.059], [-0.014, 5.682, 21.82], [3.487, 7.156, 23.204], [8.799, 5.489, 18.152], [8.74, 9.814, 22.098], [5.298, 0.186, 18.354], [6.955, 7.988, 19.613], [5.212, 4.452, 19.896], [0.15, 3.138, 19.504], [6.578, 2.654, 15.385], [8.737, 6.004, 23.637], [-0.012, 1.899, 23.208], [5.24, 9.817, 22.102], [4.275, 4.265, 12.258], [5.239, 6.008, 23.634], [1.736, 9.817, 20.027], [8.091, 6.496, 12.373], [2.257, 1.773, 19.179], [6.992, 0.431, 21.809], [5.238, 3.195, 23.582], [8.74, 3.191, 23.59], [1.738, 9.82, 22.098], [1.736, 8.447, 23.57], [-0.012, 8.408, 21.618], [6.99, 7.153, 23.207], [-0.012, 0.434, 21.812], [8.739, 4.563, 22.115], [6.998, 3.154, 21.628], [5.235, 8.449, 23.576], [7.268, 1.086, 18.022], [3.49, 8.408, 21.618], [8.278, 9.639, 19.921], [7.225, 2.642, 19.533], [1.848, 4.168, 19.912], [8.899, 6.971, 19.624], [5.599, 6.125, 14.244], [4.194, 3.846, 17.531], [6.994, 8.403, 21.62], [3.488, 5.681, 21.821], [1.409, 7.163, 19.881], [3.492, 0.434, 21.814], [5.239, 4.569, 22.112], [1.741, 3.194, 23.582], [-0.161, 8.816, 18.539], [9.538, 1.019, 16.203], [5.279, 6.677, 16.122], [-0.013, 7.155, 23.204], [9.234, 1.652, 19.532], [4.985, 5.779, 18.098], [8.738, 0.748, 23.628], [8.889, 4.24, 19.942], [6.991, 5.68, 21.821], [1.736, 4.567, 22.111], [3.491, 3.156, 21.625], [9.495, 2.207, 13.088], [2.686, 0.957, 13.47], [3.79, 9.589, 13.152], [6.729, 4.526, 13.475], [1.985, 7.674, 13.021], [7.17, 3.016, 13.94], [7.049, 6.539, 17.918], [0.889, 0.47, 17.667], [8.91, 0.734, 12.638], [3.324, 6.678, 18.015], [8.488, 4.85, 15.981], [3.337, 9.767, 18.232], [6.833, 8.02, 16.282], [6.261, 8.997, 17.869], [6.037, 3.832, 11.534], [2.664, 2.005, 11.775], [5.159, 7.056, 19.703], [3.668, 3.196, 19.498], [-0.052, 7.731, 19.94], [10.006, 10.288, 11.907]]}, "run_times": ["melt and quench of 2 cells with the learned potential PET-MAD, 64 runs (164 atoms): 2,167 to 7,486 s each on 4 vCPUs (AMD EPYC, Intel Xeon).", "r²SCAN relaxation, 128 runs (164 atoms): 135 to 988 s each on 16 vCPUs (AMD EPYC, Intel Xeon).", "HSE06 single point, 4 runs (164 atoms): 730 to 1,393 s each on 16 vCPUs (AMD EPYC, Intel Xeon)."]}